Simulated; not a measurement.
{"formula": "LiPaN2", "space_group": "I4_1/amd", "property": "effective masses", "method": {"name": "r²SCAN without spin–orbit coupling or phonons, as the bare bands' conductivity masses, averaged over each edge's carriers at 300 K", "program": "The DFT code and BoltzTraP2 26.3.1"}, "notes": ["A carrier's mass is the harmonic mean over directions.", "The distance to the next band is the least at one k-point, among the states within 0.1 eV of the edge.", "In reality an actinide's 5f bands are much changed by spin–orbit coupling and by correlation, which are left out, so the figures for any edge that is made of them are only a rough guide.", "Coordinates of k are in the reciprocal axes of the conventional cell.", "The remaining notes are on the crystal's structure and ground state.", "Few compounds of Pa have been made, so a missing competing phase is likelier than usual.", "The gap in r²SCAN is typically 20 to 30% too narrow, by our tests.", "With spin–orbit coupling a gap in r²SCAN is usually too narrow, so it needn't be nearer the real one than the gap without."], "caution": "Some of these results are doubtful; see the notes after them.", "structure": {"origin_choice": 2, "cell": {"a": 4.413, "c": 11.441}, "sites": [["Li", "4a", 0, 0.75, 0.125], ["Pa", "4b", 0, 0.25, 0.375], ["N", "8e", 0, 0.25, 0.1682]], "relaxed_in": "r²SCAN", "starting_structure": "a calculated one from the Alexandria database"}, "values": {"electron_mass_mₑ": 4.5, "electron_masses_by_direction_mₑ": {"in the ab plane": 3.4, "along c": 14}, "electron_density_of_states_mass_mₑ": 16, "effective_density_of_conduction_states_at_300_K_per_cm3": 1.5e+21, "conduction_bottom_at": "near k = (0.5, 0.2, 0.5)", "distance_to_the_next_conduction_band_eV": 0.05, "hole_mass_mₑ": 0.77, "hole_masses_by_direction_mₑ": {"in the ab plane": 0.62, "along c": 1.6}, "hole_density_of_states_mass_mₑ": 1.5, "effective_density_of_valence_states_at_300_K_per_cm3": 4.8e+19, "valence_top_at": "Γ", "distance_to_the_next_valence_band_eV": 0.0}, "ground_state": {"method": "r²SCAN", "program": "dft", "energy_above_hull_meV_per_atom": 0, "magnetic_order": "none"}, "notes_on_the_results": {"notes": ["Two bands meet at the valence top, to within 5 meV.", "HSE06 puts the conduction bottom at Γ, so the electrons' masses may differ from these.", "With spin–orbit coupling the conduction bottom is at Γ, so the electrons' masses may differ from these."], "on_the_method": {"known_error": "We have no test on bands as narrow as its electrons', whose masses depend strongly on the functional, and whose real carriers often hop as small polarons."}}, "run_times": {"this_property": ["r²SCAN single point with band energies, 4 runs (8 atoms, 75 k-points): from 4 s (bands at 2 k-points) to 11 s (bands at 249 k-points) on 4 vCPUs (AMD EPYC), summing to 30 s.", "r²SCAN single point with band energies, 3 runs (8 atoms, 75 k-points): from 6 s (bands at 320 k-points) to 7 s (bands at 278 k-points) on 16 vCPUs (AMD EPYC), summing to 19 s.", "BoltzTraP2, band interpolation and Boltzmann transport (8 atoms, 7 bands, 719 irreducible k-points): 38 s on 4 vCPUs (AMD EPYC).", "Together these used 9.6 vCPU-minutes."]}}